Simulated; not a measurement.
{"formula": "SrLaAsTe", "space_group": "R3m", "property": "lattice thermal conductivity", "of": {"temperature_K": 600}, "method": {"name": "the phonons' Boltzmann equation with three-phonon, four-phonon and isotope scattering, and wave-like tunnelling between branches, on forces from r²SCAN+rVV10", "program": "The DFT code, phono3py 4.13 and FourPhonon 1.3, with our own scripts for the force constants", "known_error": "In our test of r²SCAN near 300 K on 44 crystals that are bonded in three dimensions, it lay typically 13% above single crystals' measured values and 50% above polycrystals', and one in ten was off by a factor of 2."}, "notes": ["The crystal is taken as perfectly ordered, and any mixing of its elements on one kind of site, as in a solid solution, would usually lower the conductivity, and greatly if their masses differ widely.", "The conductivity is a mean over directions, for the perfect lattice as it is at 0 K, whether or not that survives to this temperature.", "The force constants were fitted to the forces in 150 randomly displaced supercells, with Born charges found by perturbation theory with r²SCAN.", "The strongest bonds set the cubic forces' share, which says little of a loosely held atom.", "The carriers' medians are weighted by the heat that each mode carries, and that of the free path needn't be the product of the other two. These medians follow whichever modes still carry the heat, so more scattering can raise them.", "Branches are counted from the lowest at each wavevector.", "The phonons' mesh has 3,249 wavevectors, and a listed mode's share of the heat is that of all its equivalent wavevectors together. The modes nearest Γ also stand for the longer waves that the mesh misses, so their shares, and those of the lowest frequencies, depend on the mesh. The four-phonon rates are sampled at random, so the lifetime and share of a mode that is scattered mostly that way can be far off.", "Tunnelling between branches is in the conductivity, and is left out of the shares of the heat and of the medians.", "Wavevectors q are in the reciprocal axes of the conventional cell.", "The values leave out spin–orbit coupling.", "The remaining notes are on the crystal's structure and ground state.", "Without spin–orbit coupling, a narrow gap in r²SCAN+rVV10 of a compound of Sb, Te, Hg or Tl can be too wide as well as too narrow.", "With spin–orbit coupling a gap in r²SCAN+rVV10 is usually too narrow, so it needn't be nearer the real one than the gap without."], "structure": {"cell": {"a": 4.511, "c": 22.513}, "sites": [["Sr", "3a", 0, 0, 0], ["La", "3a", 0, 0, 0.4833], ["As", "3a", 0, 0, 0.7485], ["Te", "3a", 0, 0, 0.241]], "relaxed_in": "r²SCAN+rVV10", "starting_structure": "a calculated one from the Alexandria database"}, "values": {"conductivity_W_per_m_K": 3.1, "conductivity_by_axis_W_per_m_K": {"a": 3.1, "b": 3.1, "c": 2.9}, "isotopically_pure_conductivity_W_per_m_K": 3.1, "conductivity_in_100_nm_grains_W_per_m_K": 2.5, "conductivity_by_axis_within_one_100_nm_grain_W_per_m_K": {"a": 2.6, "b": 2.6, "c": 2.2}, "frequency_below_which_heat_is_carried_in_100_nm_grains_cm-1": {"50%": 63, "90%": 103}, "percent_of_heat_by_the_lowest_three_branches_in_100_nm_grains": 73, "lattice_thermal_diffusivity_mm2_per_s": 2.5, "isochoric_heat_capacity_MJ_per_m3_K": 1.24, "heat_carriers": {"median_free_path_nm": 16, "median_speed_km_per_s": 1.8, "median_lifetime_ps": 8.0, "percent_of_heat_capacity_that_carries_half_the_heat": 5.7}, "frequency_below_which_heat_is_carried_cm-1": {"50%": 58, "90%": 100}, "percent_of_heat_by_frequency_cm-1": {"0 to 20": 8, "20 to 40": 19, "40 to 60": 25, "60 to 80": 25, "80 to 100": 13, "100 to 120": 6, "over 120": 4}, "percent_of_heat_by_branch": {"1": 32, "2": 24, "3": 21, "4": 8, "5": 8, "6": 2, "7 to 12": 5}, "modes_that_carry_the_most_heat": [{"branch": 3, "at": "q = (0, 0, 1/3)", "equivalent_wavevectors": 2, "frequency_cm-1": 19, "speed_km_per_s": 3.8, "lifetime_ps": 70, "percent_of_heat": 1.4}, {"branch": 3, "at": "q = (1/19, 0, 0)", "equivalent_wavevectors": 6, "frequency_cm-1": 19, "speed_km_per_s": 4.2, "lifetime_ps": 21, "percent_of_heat": 1.2}, {"branch": 1, "at": "q = (1/19, 1/19, 0)", "equivalent_wavevectors": 6, "frequency_cm-1": 16, "speed_km_per_s": 2.0, "lifetime_ps": 110, "percent_of_heat": 1.2}, {"branch": 1, "at": "q = (0, 1/19, 1/3)", "equivalent_wavevectors": 6, "frequency_cm-1": 14, "speed_km_per_s": 2.2, "lifetime_ps": 73, "percent_of_heat": 1.2}, {"branch": 2, "at": "q = (1/19, 0, 1/3)", "equivalent_wavevectors": 6, "frequency_cm-1": 15, "speed_km_per_s": 2.3, "lifetime_ps": 64, "percent_of_heat": 1.1}, {"branch": 1, "at": "q = (1/19, 1/19, 2/3)", "equivalent_wavevectors": 12, "frequency_cm-1": 26, "speed_km_per_s": 1.9, "lifetime_ps": 63, "percent_of_heat": 1.0}, {"branch": 1, "at": "q = (1/19, 0, 1/3)", "equivalent_wavevectors": 6, "frequency_cm-1": 14, "speed_km_per_s": 2.1, "lifetime_ps": 50, "percent_of_heat": 0.7}, {"branch": 3, "at": "q = (0, 1/19, 1/3)", "equivalent_wavevectors": 6, "frequency_cm-1": 26, "speed_km_per_s": 3.9, "lifetime_ps": 13, "percent_of_heat": 0.6}], "heat_capacity_weighted_anharmonic_linewidth_percent_of_frequency": 1.7, "cubic_forces_at_classical_thermal_displacements_percent_of_harmonic": 25, "four_phonon_percent_of_heat_carrying_phonons_scattering": 17, "tunnelling_percent_of_conductivity": 3}, "ground_state": {"method": "r²SCAN+rVV10", "program": "dft", "energy_above_hull_meV_per_atom": 73, "magnetic_order": "none"}, "notes_on_the_results": {"notes": ["The conductivity would be 32% higher without four-phonon scattering, and 2% lower in the relaxation-time approximation.", "Our own correction for the longest sound waves, which phono3py's mesh samples poorly, gives 4% of the conductivity.", "The grains' walls are taken to scatter every phonon. The conductivity in grains includes 0.08 W/(m K) of tunnelling, which was calculated again with the walls' scattering added to the modes' widths. The values by axis within one grain include tunnelling.", "By the fitted force constants, the lowest optical mode at Γ is 91 cm⁻¹, moving the atoms mostly perpendicular to c, with 49% of its kinetic energy on La, 32% on Te and 15% on Sr; and the lowest mode of the waves that double the cell, at q = (0, 0, 3/2), is 50 cm⁻¹, moving the atoms mostly perpendicular to c, with 60% of its kinetic energy on La, 20% on As and 17% on Te. A mode can be low because its atoms are heavy, so these shares needn't show which atom is held most loosely.", "A separate calculation of its harmonic spectrum, by frozen waves, found no imaginary mode at its own wavevectors."]}, "run_times": {"this_property": ["Drawing of randomly displaced supercells: 1 s on 4 vCPUs (AMD EPYC).", "r²SCAN+rVV10 single point, 78 runs: from 7 s (20 atoms, 16 k-points) to 25 s (32 atoms, 18 k-points) on 16 vCPUs (AMD EPYC), summing to 16 min.", "r²SCAN+rVV10 single point, 76 runs: from 11 s (16 atoms, 2×2×2 k-mesh) to 31 s (24 atoms, 2×2×2 k-mesh) on 4 vCPUs (AMD EPYC), summing to 27 min.", "r²SCAN DFPT permittivity and Born charges with their ground state (4 atoms, 196 k-points, further k-points of its own for the field's response): 63 s on 4 vCPUs (AMD EPYC).", "phono3py and FourPhonon, phonon Boltzmann transport with three-phonon scattering and randomly sampled four-phonon processes, after a fit of force constants to given forces (4 atoms, 3,249 three-phonon q-points): 2.6 min on 16 vCPUs (AMD EPYC).", "Together these used 6.8 vCPU-hours."]}}